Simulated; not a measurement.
{"formula": "TiV4Ga", "space_group": "Cmmm", "property": "Bader charges", "method": {"name": "r²SCAN, with Bader's analysis of the density", "program": "our DFT code", "known_error": "In our tests on over 100 crystals, our DFT code's and VASP's mean charges of an element differed by 0.01 e in the median, and by about 0.3 e at most, in perchlorates, where our DFT code's match a calculation with all the electrons."}, "notes": ["Sites are numbered by element in the order of the structure's list, and are given only where an element's atoms differ by 0.05 e or more.", "A Bader charge is not an oxidation state: in a salt it's usually smaller, and in an alloy it also counts how the atoms share the space.", "Our own script averages the atoms' charges, and gives any maximum of the density on a bond between two like atoms of a non-metal or metalloid to those atoms.", "Electrons between the atoms, as in an electride, count as an atom's unless the density has a maximum there.", "The remaining notes are on the crystal's structure and ground state.", "r²SCAN can give a metal moments that are too large, or that the real one lacks, and can choose the wrong order."], "structure": {"cell": {"a": 4.419, "b": 9.009, "c": 4.378}, "sites": [["Ti", "2a", 0, 0, 0], ["V", "4i", 0, 0.3199, 0], ["V", "4j", 0, 0.1776, 0.5], ["Ga", "2c", 0.5, 0, 0.5]], "relaxed_in": "r²SCAN", "starting_structure": "a calculated one from the Alexandria database"}, "values": {"mean_charges_e": {"Ti": 0.89, "V": 0.05, "Ga": -1.07}, "charges_of_unlike_sites_e": {"V1": 0.0, "V2": 0.1}, "mean_basin_volumes_Å3": {"Ti": 12.0, "V": 14.0, "Ga": 19.1}}, "ground_state": {"method": "r²SCAN", "program": "our DFT code", "energy_above_hull_meV_per_atom": 73, "magnetic_order": "antiferromagnetic"}, "run_times": {"this_property": ["Our DFT code, r²SCAN single point with Bader charges (6 atoms, 1,024 k-points, spin-polarised): 2.9 min on 4 vCPUs (AMD EPYC)."]}}